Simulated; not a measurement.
{"formula": "Cs3MnO3", "space_group": "P-1", "property": "surface energy and band edges", "of": {"face": "(0 1 0)", "termination": "Cs, with Cs at 0.81 Å and 2 O at 1.31 Å beneath it as cut"}, "method": {"name": "r²SCAN+U (U = 1.7 eV on Mn) on a slab, with HSE06 for the band edges that are marked so", "program": "dft", "known_error": "Magnets with a gap are untested, and on ten faces of other crystals ionisation energies were on average 0.8 eV too low in r²SCAN and 0.4 eV off in HSE06, and up to 1.7 and 1.1 too low. No slab in those tests had a U."}, "notes": ["The slab was started in the crystal's magnetic order, and no other was tried at the face.", "The moments are sizes, for each element's outermost atoms, however deep those lie. Each is within a sphere whose radius is about 0.4 of its atom's shortest bond, so a change in that bond at the face changes the value by that alone.", "The cut breaks 17.4 Cs–O (3.04 to 3.59 Å) bonds per nm², for the two new faces together.", "In the slab's middle, the orbitals that have a U started from the crystal's own filling. Near its faces they went on from a thinner slab's, which had started from that too. The free atoms were slightly shaken. The outer ions' other fillings weren't searched, and one may lie lower.", "The slab is bare and stoichiometric. A learned potential (PET-OMat) chose its cut and starting positions, from which r²SCAN+U relaxed it, with its middle held. A reconstruction may have been missed.", "The remaining notes are on the crystal's structure and ground state.", "In our tests on oxides, the gap in r²SCAN with a U missed measured ones by 0.5 eV on average, and was about as often too wide as too narrow.", "r²SCAN+U can choose the wrong magnetic order, or give one to a crystal that really has none."], "caution": "Some of these results are doubtful; see the notes after them.", "values": {"surface_energy_J_per_m2": 0.22, "ionisation_energy_eV": 1.28, "electron_affinity_eV": -0.79, "ionisation_energy_hse06_eV": 1.94, "electron_affinity_hse06_eV": -1.22, "tensile_surface_stress_averaged_over_directions_N_per_m": 0.2, "outer_atoms_move_out_from_slab_middle_A": {"Cs": -0.16}, "moment_within_spheres_of_topmost_atoms_μB": {"Mn": 3.14}, "their_moment_within_spheres_in_the_crystal_μB": {"Mn": 3.14}}, "structure": {"cell": {"a": 6.985, "b": 7.404, "c": 7.367, "alpha": 78.3, "beta": 63.3, "gamma": 89.5}, "sites": [["Cs", "2i", 0.0098, 0.1581, 0.1455], ["Cs", "2i", 0.432, 0.9542, 0.2912], ["Cs", "2i", 0.4607, 0.5345, 0.7484], ["Mn", "2i", 0.006, 0.6476, 0.3392], ["O", "2i", 0.141, 0.5998, 0.5243], ["O", "2i", 0.2219, 0.2292, 0.6764], ["O", "2i", 0.2382, 0.7759, 0.0948]], "relaxed_in": "r²SCAN+U (U = 1.7 eV on Mn)", "starting_structure": "a calculated one from the Open Quantum Materials Database", "slab": {"atoms": 42, "thickness_A": 21.7, "surface_cell": {"a": 6.98, "b": 7.37, "gamma": 116.7}}}, "ground_state": {"method": "r²SCAN+U", "program": "dft", "energy_above_hull_meV_per_atom": 0, "magnetic_order": "antiferromagnetic"}, "notes_on_the_results": {"notes": ["The ionisation energy lies outside the usual range, so it may be wrong.", "The slab's lowest empty level lies 1.2 eV below the crystal's conduction band. It isn't counted as a state of the face, since it is bound by under 0.7 eV, if at all, and so probably spreads into the vacuum.", "In HSE06 the crystal and the slab may have their open shells in different states, so its band edges are less sure."]}, "run_times": {"this_property": ["The learned potential PET-OMat, first guess at the structure, which DFT may not use (14 atoms): 10 s on 4 vCPUs (AMD EPYC).", "The learned potential PET-OMat, screening and relaxations of candidate slabs, 3 runs (at most 96 atoms): from 48 s (1 face) to 9.8 min (16 faces) on 16 vCPUs (AMD EPYC), summing to 12 min.", "r²SCAN+U relaxation in a fixed cell, 10 runs (spin-polarised): from 24 s (14 atoms, 36 k-points, 5 steps) to 2.6 min (42 atoms, 9 k-points, cell with vacuum, 7 steps) on 16 vCPUs (Intel Xeon), summing to 14 min.", "r²SCAN+U single point, 13 runs (spin-polarised): from 19 s (28 atoms, 9 k-points, cell with vacuum) to 2.4 min (42 atoms, 20 k-points, cell with vacuum) on 16 vCPUs, summing to 9.9 min.", "r²SCAN+U single point with band energies, 3 runs (42 atoms, spin-polarised, cell with vacuum): from 2.1 min (9 k-points, bands at 20 k-points) to 5.2 min (20 k-points, bands at 20 k-points) on 16 vCPUs (Intel Xeon), summing to 10 min.", "r²SCAN+U single point with band energies (14 atoms, 3×3×3 k-mesh, bands at 1 k-point, spin-polarised): 50 s on 4 vCPUs (Intel Xeon).", "HSE06 single point with band energies (14 atoms, 3×3×3 k-mesh, bands at 3 k-points, spin-polarised): 58 s on 16 vCPUs (Intel Xeon).", "HSE06 single point, 3 runs (28 atoms, spin-polarised, cell with vacuum): from 15 min (4 k-points) to 49 min (9 k-points) on 16 vCPUs, summing to 84 min.", "Together these used 35 vCPU-hours.", "These runs were for 3 cuts of its faces together."]}}